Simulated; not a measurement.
{"formula": "FeH10C8O12", "space_group": "P-1", "property": "dielectric response", "method": {"name": "r²SCAN+U+rVV10 (U = 2.5 eV on Fe) finite displacements for the vibrations and the Born charges, by forces and Berry phases, and HSE06 perturbation theory for the electronic permittivity, at 0 K, in its magnetic order", "program": "dft", "known_error": "In our tests of this method on magnetic insulators in which HSE06 gave a value, most of them with a U, the electronic permittivity was typically 5% from the measured one (12 crystals, whose mean errors reached 10%), and the static one typically 7% (15, many measured at room temperature, whose mean errors reached 21%), but no tested crystal was molecular or hydrogen-bonded or was made of layers or chains."}, "notes": ["Perturbation theory here doesn't take r²SCAN with spin, so the electronic permittivity is HSE06's, on the same structure.", "The indices and the reflectance, at normal incidence, hold well below the gap and above the vibrations, and the polarisability is by Clausius and Mossotti's relation. A single permittivity is a mean over directions, and the single index and the reflectance follow from the mean electronic permittivity. The principal indices are listed lowest first, and the birefringence is their spread.", "Tensors have x along a and y in the plane of a and b, and a Born tensor is that of the atom at its site's listed position, with a row for each direction of the field. An element's sites are numbered in the structure's order.", "The listed frequencies are harmonic, at Γ and transverse, with each degenerate set given once, and a negative one is imaginary. Stability away from Γ wasn't calculated.", "The remaining notes are on the crystal's structure and ground state.", "In our tests on oxides, the gap in r²SCAN with a U missed measured ones by 0.5 eV on average, and was about as often too wide as too narrow.", "r²SCAN+U+rVV10 can choose the wrong magnetic order, or give one to a crystal that really has none."], "caution": "Some of these results are doubtful; see the notes after them.", "structure": {"cell": {"a": 5.064, "b": 7.255, "c": 8.744, "alpha": 65.12, "beta": 76.65, "gamma": 75.45}, "sites": [["Fe", "1a", 0, 0, 0], ["H", "1b", 0, 0, 0.5], ["H", "1g", 0, 0.5, 0.5], ["H", "2i", 0.0998, 0.3822, 0.8551], ["H", "2i", 0.1837, 0.2981, 0.0358], ["H", "2i", 0.2339, 0.8301, 0.2807], ["H", "2i", 0.4635, 0.7833, 0.1375], ["C", "2i", 0.3287, 0.3173, 0.281], ["C", "2i", 0.365, 0.7973, 0.5667], ["C", "2i", 0.3693, 0.3327, 0.436], ["C", "2i", 0.3975, 0.818, 0.7201], ["O", "2i", 0.1408, 0.3794, 0.1929], ["O", "2i", 0.1829, 0.8749, 0.4664], ["O", "2i", 0.2024, 0.2607, 0.9362], ["O", "2i", 0.2269, 0.4152, 0.5374], ["O", "2i", 0.2648, 0.9172, 0.8067], ["O", "2i", 0.2624, 0.8084, 0.1744]], "relaxed_in": "r²SCAN+U+rVV10 (U = 2.5 eV on Fe)", "starting_structure": "a measured one from the Crystallography Open Database"}, "values": {"static_permittivity": null, "electronic_permittivity": 2.95, "ionic_permittivity": null, "refractive_index": 1.72, "principal_refractive_indices": [1.444, 1.789, 1.891], "birefringence": 0.446, "reflectance_below_the_gap": 0.07, "electronic_polarisability_Å3_per_formula_unit": 26.3, "static_permittivity_tensor": null, "electronic_permittivity_tensor": [[3.01, -0.55, 0.25], [-0.55, 2.94, 0.48], [0.25, 0.48, 2.91]], "born_charges_e": [{"site": "Fe", "mean": 2.37, "tensor": [[2.22, -0.2, 0.28], [-0.1, 2.42, 0.24], [0.19, 0.17, 2.46]]}, {"site": "H1", "mean": 1.16, "tensor": [[1.8, -1.93, -0.56], [-1.0, 1.63, 0.19], [0.31, -0.61, 0.04]]}, {"site": "H2", "mean": 1.29, "tensor": [[2.39, -1.0, 0.35], [-2.14, 1.4, -0.51], [-0.78, 0.36, 0.07]]}, {"site": "H3", "mean": 0.71, "tensor": [[0.71, -0.46, 0.24], [-0.3, 0.78, -0.24], [0.27, -0.36, 0.63]]}, {"site": "H4", "mean": 0.75, "tensor": [[0.46, 0.39, 0.54], [0.12, 0.57, 0.45], [0.23, 0.6, 1.22]]}, {"site": "H5", "mean": 0.65, "tensor": [[0.32, 0.17, 0.22], [0.02, 0.59, 0.25], [0.02, 0.47, 1.03]]}, {"site": "H6", "mean": 0.68, "tensor": [[1.03, -0.34, -0.35], [-0.31, 0.52, 0.16], [-0.34, 0.13, 0.47]]}, {"site": "C1", "mean": 1.05, "tensor": [[2.35, -0.07, 1.77], [-0.27, -0.21, -0.76], [1.6, -0.58, 1.01]]}, {"site": "C2", "mean": 0.83, "tensor": [[2.14, -0.1, 1.73], [-0.2, -0.42, -1.03], [1.66, -0.92, 0.77]]}, {"site": "C3", "mean": 0.97, "tensor": [[-0.15, -0.9, -1.39], [-0.66, 2.23, 1.74], [-1.04, 1.44, 0.84]]}, {"site": "C4", "mean": 0.97, "tensor": [[-0.1, -0.61, -0.91], [-0.37, 2.0, 1.47], [-0.75, 1.48, 1.02]]}, {"site": "O1", "mean": -1.6, "tensor": [[-2.28, 0.25, -1.34], [0.45, -0.89, 0.14], [-1.27, 0.07, -1.63]]}, {"site": "O2", "mean": -1.75, "tensor": [[-2.64, 1.15, -0.98], [0.76, -1.23, 0.12], [-1.24, 0.36, -1.36]]}, {"site": "O3", "mean": -1.31, "tensor": [[-1.38, -0.03, -0.3], [0.05, -1.17, -0.07], [-0.08, -0.09, -1.39]]}, {"site": "O4", "mean": -1.74, "tensor": [[-1.66, 1.18, 0.47], [1.55, -2.44, -0.99], [0.75, -1.21, -1.11]]}, {"site": "O5", "mean": -1.38, "tensor": [[-0.77, 0.67, 0.42], [0.48, -1.96, -1.08], [0.33, -1.19, -1.4]]}, {"site": "O6", "mean": -1.25, "tensor": [[-1.25, 0.26, -0.15], [0.28, -1.1, -0.12], [0, -0.15, -1.39]]}], "infrared_active_frequencies_cm-1": [-720, -50, 77, 96, 121, 136, 147, 166, 181, 217, 232, 257, 263, 299, 319, 343, 406, 439, 456, 620, 634, 640, 654, 675, 739, 757, 791, 821, 846, 914, 967, 1078, 1096, 1139, 1225, 1244, 1568, 1612, 1629, 1653, 1656, 1670, 1681, 1836, 3137, 3260, 3446, 3460], "permittivity_that_each_adds": null, "other_optical_frequencies_cm-1": [102, 104, 119, 134, 150, 160, 181, 198, 238, 265, 270, 290, 312, 364, 414, 546, 579, 631, 640, 646, 671, 698, 765, 786, 790, 797, 875, 935, 956, 1089, 1117, 1170, 1524, 1601, 1643, 1667, 1703, 1841, 3130, 3235, 3437, 3472], "highest_polar_longitudinal_frequency_cm-1": 3496}, "ground_state": {"method": "r²SCAN+U+rVV10", "program": "dft", "energy_above_hull_meV_per_atom": 195, "magnetic_order": "ferromagnetic", "kind_of_order_is_decided_in_this_method": false}, "notes_on_the_results": {"notes": ["Light that passes straight through the layers has indices of 1.782 and 1.890, which differ by 0.108.", "The static permittivity is too unsure to count as a result. A vibration at Γ is imaginary, at 720i cm⁻¹, so in r²SCAN+U+rVV10 the crystal would distort, unless zero-point motion or heat holds it. The ions' response holds only at a minimum. Moving the atoms along the vibration at 720i cm⁻¹ would lower the space group to P1. From the electrons and the real vibrations alone, the static permittivity would be principal values of 3.15, 5.56 and 10.3, with a mean of 6.33. That leaves out a polar vibration that came out imaginary or at zero, so a real crystal's value may be far higher for a field along that vibration's dipole.", "The lowest optical vibration's kinetic energy is 84% H and 11% C, and the highest one's 94% H.", "By site, the lowest vibration's kinetic energy is 50% H2 and 34% H1.", "A proton lies in a short hydrogen bond, which harmonic vibrations describe poorly.", "The structure's symmetry forbids piezoelectricity.", "For comparison, the crystal was relaxed again and calculated wholly in PBEsol, with a U of 3.5 eV on Fe, without dispersion forces. Its volume there is 7.2% larger. Its gap on the k-mesh is then 2.35 eV. That gives a mean electronic permittivity of 3.00 and a static one of 50.9, with the lowest vibration at 54 cm⁻¹. That relaxation, and any run in PBEsol with phonons or Berry phases, count in this record's times, but not in its values.", "The remaining notes are on the crystal's structure and ground state.", "Its volume ends 5% smaller than in the measured structure from which it began. The calculation leaves out thermal and zero-point expansion.", "The magnetic order is undecided, since the lowest states are too close to rank with confidence."]}, "run_times": {"this_property": ["r²SCAN+U+rVV10 finite-difference Γ-point phonons with their ground state (31 atoms, 64 k-points, spin-polarised): 28 min on 16 vCPUs (AMD EPYC).", "r²SCAN+U+rVV10 single point with Berry-phase polarisation, 94 runs (31 atoms, 96 k-points, spin-polarised): 15 to 45 s each on 16 vCPUs, summing to 51 min.", "HSE06 single point (31 atoms, 18 k-points, spin-polarised): 7.0 min on 16 vCPUs (AMD EPYC).", "HSE06 DFPT permittivity and Born charges with their ground state (31 atoms, 18 k-points, further k-points of its own for the field's response, spin-polarised): 4.2 min on 32 vCPUs (AMD EPYC).", "PBEsol+U single point, 2 runs (31 atoms, 45 k-points, spin-polarised): 10 to 11 s each on 16 vCPUs (AMD EPYC).", "PBEsol+U search for the lowest filling of the orbitals (31 atoms, 12 k-points, spin-polarised, light settings): 13 s on 4 vCPUs (AMD EPYC).", "PBEsol+U relaxation, 3 runs (31 atoms, spin-polarised): from 17 s (36 k-points, 3 steps) to 29 s (140 k-points, 2 steps) on 16 vCPUs (AMD EPYC), summing to 75 s.", "PBEsol+U single point with band energies, 2 runs (31 atoms, 140 k-points, spin-polarised): 23 s (bands at 30 k-points) and 26 s (bands at 102 k-points) on 16 vCPUs (AMD EPYC).", "PBEsol+U DFPT Γ-point phonons, permittivity and Born charges with their ground state (31 atoms, 64 k-points, further k-points of its own for the field's response, spin-polarised): 6.7 min on 16 vCPUs (AMD EPYC).", "Together these used 28 vCPU-hours."]}}